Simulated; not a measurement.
{"formula": "SiO2", "space_group": "I-4", "property": "relaxed structure and formation energy", "method": {"name": "r²SCAN", "program": "dft", "known_error": "On oxides and halides in our tests, it missed measured formation enthalpies by 0.07 eV per atom and volumes by 1% on average. Its competing phases and elements may have used any of our builds. Put on one zero, their energies agreed within 0.13 meV per atom in nine of ten, but about one magnetic run in fifty ended in another state."}, "notes": ["A learned potential took the relaxation's first steps, and DFT finished it. No distortion of lower symmetry was looked for, except any that an order of spins or orbitals brings, so the crystal may be unstable against one.", "The hull is built from a list of measured and predicted phases of these elements, in the same method. Most of those were relaxed by a learned potential and then loosely by DFT, which in a few left the potential's cell as it was.", "A label such as O1 counts that element's sites, in the structure's order.", "The formation energy is relative to diamond Si and O₂ molecules.", "The gap in r²SCAN is typically 20 to 30% too narrow, by our tests."], "structure": {"cell": {"a": 8.737, "c": 5.004}, "sites": [["Si", "8g", 0.1752, 0.1771, 0.017], ["O", "8g", 0.0037, 0.7964, 0.083], ["O", "8g", 0.2067, 0.7275, 0.715]], "relaxed_in": "r²SCAN", "before_relaxation": {"source": "a calculated one from the Alexandria database", "space_group": "I-4", "cell": {"a": 8.842, "c": 5.084}, "sites": [["Si", "8g", 0.1756, 0.1771, 0.0162], ["O", "8g", 0.0032, 0.7952, 0.0756], ["O", "8g", 0.2099, 0.7301, 0.7163]]}}, "values": {"formation_energy_eV_per_atom": -3.01, "energy_above_hull_meV_per_atom": 12, "cohesive_energy_eV_per_atom": 6.46, "band_gap_eV": 6.46, "gap_is_direct": true, "least_direct_gap_eV": 6.46, "density_g_per_cm3": 2.09, "volume_Å3_per_atom": 15.92, "magnetic_order": "none", "dimensions_of_bonding": 3, "is_polar": false, "nearest_neighbours_Å": {"Si–O": 1.61}, "neighbours": {"Si": "4 O at 1.61 Å [SiO₄ tetrahedron]", "O1": "2 Si at 1.61 Å (145° apart)", "O2": "2 Si at 1.61 Å (149° apart)"}, "shortest_distances_of_other_pairs_Å": {"Si–Si": 3.08}, "lowest_mixture_of_other_formulas": [{"formula": "Si6O13", "space_group": "C2/m", "share_of_atoms": 0.745, "formation_energy_eV_per_atom": -2.693, "structure_is_from": "the Materials Project"}, {"formula": "Si5O8", "space_group": "P1", "share_of_atoms": 0.255, "formation_energy_eV_per_atom": -2.453, "structure_is_from": "the Materials Project"}], "energy_above_that_mixture_meV_per_atom": -378}, "measured": ["Measured on SiO2 (quartz, P3121): band gap 9.0 eV (approximate).", "Measured on SiO2 (phase not stated): band gap 9.0 eV (300 K).", "Measured on SiO2 (phase not stated): cohesive energy 6.43 eV per atom (heats of formation).", "Measured on SiO2 (phase not stated): cohesive energy 433 kcal/mol, or 6.26 eV per atom.", "Measured on SiO2 (quartz, P3121): cohesive energy 1851 kJ/mol (0 K).", "Measured on SiO2 (hexagonal quartz-like): density 2.65 g/cm³.", "Measured on SiO2 (low-tridymite): density 2.26 g/cm³ (298 K).", "Measured on SiO2 (amorphous, fused quartz fiber): density 2.2 g/cm³.", "Measured on SiO2 (P3221): formation enthalpy -910.6 kJ/mol, or -3.146 eV/atom (298.15 K, CODATA key value).", "Measured on SiO2 (phase not stated): formation enthalpy -911 kJ/mol, or -3.15 eV/atom.", "Measured on SiO2 (alpha, P3121): formation enthalpy -910.94 kJ/mol (298 K).", "Measured on SiO2 (P42/mnm): optical gap 8.75 eV (single crystal, 290 K, optical absorption threshold).", "Measured on SiO2 (P3221): volume 12.57 Å³/atom (diffraction).", "Measured on SiO2 (P3121): volume 12.58 Å³/atom (diffraction).", "Measured on SiO2 (P3221): volume 12.56 Å³/atom (diffraction)."], "notes_on_the_results": {"notes": ["Through its 4 O, Si shares corners with 4 Si (Si–O–Si 145 to 149°).", "The crystal lies 12 meV per atom above another structure of this formula, a measured one (COD 9005017) in space group P3_221. That structure has a formation energy of −3.021 eV per atom and 12.6 Å³ per atom, and is listed with 9 atoms in its primitive cell. On its own mesh of k-points, that structure's gap is 6.6 eV in r²SCAN.", "No moments survive from a start with parallel spins.", "The band gap is direct, at Γ."]}, "run_times": {"relaxation_and_ground_state": ["The learned potential PET-MAD, first guess at the structure, which DFT may not use (12 atoms): 16 s on 4 vCPUs (AMD EPYC).", "r²SCAN single point, 2 runs (12 atoms): 25 s (45 k-points, spin-polarised) and 28 s (180 k-points) on 4 vCPUs (Intel Xeon).", "r²SCAN relaxation (12 atoms, 45 k-points, 5 steps): 13 s on 4 vCPUs (Intel Xeon).", "r²SCAN single point with band energies, 2 runs (12 atoms, 45 k-points): 7 s (bands at 11 k-points) and 9 s (bands at 42 k-points) on 4 vCPUs (Intel Xeon).", "Together these used 6.5 vCPU-minutes."]}}